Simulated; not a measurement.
{"formula": "VIBr", "space_group": "P2_1/m", "property": "refractive index and optical absorption", "method": {"name": "r²SCAN+U+rVV10 by independent particles, moved to HSE06's gap, without excitons, local fields, phonons or spin–orbit coupling", "program": "dft", "known_error": "We have no test on magnets, and in our tests on 54 other crystals with direct gaps over 1.2 eV, it missed the refractive index measured below the gap by 3% on average."}, "notes": ["In a magnet one shift for all transitions is crude, and those within an ion's own shell, which colour many such crystals, are missing. Local fields would lower the index and the absorption most for light polarised perpendicular to its layers. In our tests on four layered semiconductors, that index less the one within the layers was 0.2 to 0.6 too high, so a large birefringence may be half the real one, and a small one many times too small or of the wrong sign. If p, d or f levels of I form a band edge, spin–orbit coupling mixes them, which can brighten a weak or forbidden transition, though not one that parity forbids, and can shrink the spread between polarisations.", "The onsets share the error of HSE06's gap. In our tests on 44 magnetic insulators of 3d metals, HSE06 missed the measured gap, mostly an edge of absorption, by 0.7 eV on average, and was usually too wide.", "The remaining notes are on the crystal's structure and ground state.", "In our tests on five chlorides and bromides, the gap in r²SCAN with a U was up to 1.5 eV too narrow.", "r²SCAN+U+rVV10 can choose the wrong magnetic order, or give one to a crystal that really has none."], "structure": {"cell": {"a": 6.787, "b": 3.964, "c": 6.571, "beta": 91.12}, "sites": [["V", "2e", 0.2367, 0.25, 0.0048], ["I", "2e", 0.5917, 0.25, 0.2459], ["Br", "2e", 0.9133, 0.25, 0.7726]], "relaxed_in": "r²SCAN+U+rVV10 (U = 1 eV on V)", "starting_structure": "a calculated one from the Alexandria database"}, "values": {"refractive_index_at_long_wavelengths": 2.06, "electronic_permittivity": 4.22, "refractive_index_at_589_nm": 2.12, "refractive_index_at_589_nm_by_polarisation": {"nearly perpendicular to the ab plane": 2.06, "at 4° from a": 2.14, "along b": 2.14}, "birefringence_at_long_wavelengths": 0.071, "birefringence_at_589_nm": 0.083, "abbe_number": 24, "onset_of_direct_absorption_at_1_per_μm_eV": 3.85, "onset_above_band_gap_eV": 0.0, "onset_of_direct_absorption_at_10_per_μm_eV": 4.15, "direct_absorption_at_589_nm_per_μm": 0, "efficiency_of_an_ideal_solar_cell_0.5_μm_thick_by_direct_absorption_percent": 0.1}, "ground_state": {"method": "r²SCAN+U+rVV10", "program": "dft", "energy_above_hull_meV_per_atom": 13, "magnetic_order": "antiferromagnetic"}, "notes_on_the_results": {"notes": ["Every transition is moved up by 0.98 eV, which makes the least direct gap 3.85 eV, as in HSE06. That is also its band gap.", "The transition across r²SCAN+U+rVV10's least direct gap is weak: its Kane energy 2|p|²/m is 0.16 eV, as a mean over polarisations. The first transition at that point whose mean Kane energy is 1 eV or more lies 1.46 eV higher.", "Some polarisation reaches 1 per μm at 3.85 eV, and at 3.97 eV all of them do, a spread of 0.12 eV. The first polarisation lies at 41° from c and the last at 44° from a, 88° apart.", "Up to 11 eV, the mean ε₂, smoothed by 0.1 eV, has peaks of 1.3 at 4.3 eV, 5.7 at 6.8 eV and 6.5 at 9.4 eV."]}, "run_times": {"this_property": ["HSE06 single point with band energies (24 atoms, 18 k-points, bands at 10 k-points, spin-polarised): 97 s on 32 vCPUs (Intel Xeon).", "r²SCAN+U+rVV10 single point with independent-particle optics (24 atoms, 56 k-points, 28-point k-mesh for the optics, 312 bands, k·p interpolation between the k-points, spin-polarised): 1.8 min on 16 vCPUs (AMD EPYC).", "r²SCAN+U+rVV10 single point with independent-particle optics (24 atoms, 56 k-points, 1 k-point for the optics, 92 empty bands, spin-polarised): 2.2 min on 16 vCPUs (Intel Xeon).", "Together these used 1.9 vCPU-hours."]}}